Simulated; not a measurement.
{"formula": "C4H4Li2O6", "space_group": "Cc", "property": "infrared spectrum", "method": {"name": "r²SCAN+rVV10, from the harmonic vibrations at Γ and the Born charges, with the response to a field in r²SCAN", "program": "dft", "known_error": "In our tests of r²SCAN on 200 measured infrared and Raman lines of 41 crystals, half of the frequencies were within 1.6% and nine in ten within 7%, soft ones worst, but no intensity was compared with a measurement."}, "notes": ["By symmetry, the optical modes are 46A′ + 47A″, seen in both Raman and infrared spectra.", "Only a few kinds of bond are examined in naming a mode's motion, so it may also stretch others.", "The lines are at their harmonic, transverse frequencies. Stability away from Γ wasn't calculated. Intensities are areas, averaged over directions and for a mole of the formula as it's written. A relative one has the largest as 100. Brackets give the direction of the field that is absorbed. Only the main shares of the kinetic energy are given.", "The remaining notes are on the crystal's structure and ground state.", "The gap in r²SCAN+rVV10 is typically 20 to 30% too narrow, by our tests."], "caution": "Some of these results are doubtful; see the notes after them.", "values": {"infrared_active_lines": 93, "strongest_line_cm-1": 3101, "its_intensity_km_per_mol": 2626, "total_intensity_km_per_mol": 11294, "highest_polar_longitudinal_frequency_cm-1": 3181, "lines": [{"frequency_cm-1": 53, "symmetry": "A′ (⊥ b)", "relative_intensity": 0, "raman_active": true, "kinetic_energy": "O 68%, C 21%", "motion": "turns C₄H₄O₆ groups"}, {"frequency_cm-1": 61, "symmetry": "A″ (∥ b)", "relative_intensity": 0, "raman_active": true, "kinetic_energy": "O 70%, C 20%", "motion": "turns C₄H₄O₆ groups"}, {"frequency_cm-1": 78, "symmetry": "A″ (∥ b)", "relative_intensity": 0, "raman_active": true, "kinetic_energy": "O 65%, C 28%", "motion": "shifts C₄H₄O₆ groups"}, {"frequency_cm-1": 92, "symmetry": "A′ (⊥ b)", "relative_intensity": 0, "raman_active": true, "kinetic_energy": "O 62%, C 30%", "motion": "shifts C₄H₄O₆ groups"}, {"frequency_cm-1": 97, "symmetry": "A′ (⊥ b)", "relative_intensity": 0, "raman_active": true, "kinetic_energy": "O 80%", "motion": "turns C₄H₄O₆ groups"}, {"frequency_cm-1": 99, "symmetry": "A″ (∥ b)", "relative_intensity": 0, "raman_active": true, "kinetic_energy": "O 70%, C 20%", "motion": "turns C₄H₄O₆ groups"}, {"frequency_cm-1": 132, "symmetry": "A″ (∥ b)", "relative_intensity": 0, "raman_active": true, "kinetic_energy": "O 70%, C 20%"}, {"frequency_cm-1": 146, "symmetry": "A′ (⊥ b)", "relative_intensity": 0, "raman_active": true, "kinetic_energy": "O 89%", "motion": "bends C₄H₄O₆ groups"}, {"frequency_cm-1": 147, "symmetry": "A″ (∥ b)", "relative_intensity": 0, "raman_active": true, "kinetic_energy": "O 71%, C 16%", "motion": "bends C₄H₄O₆ groups"}, {"frequency_cm-1": 178, "symmetry": "A″ (∥ b)", "relative_intensity": 0, "raman_active": true, "kinetic_energy": "O 82%", "motion": "bends C₄H₄O₆ groups"}, {"frequency_cm-1": 185, "symmetry": "A′ (⊥ b)", "relative_intensity": 0, "raman_active": true, "kinetic_energy": "O 69%, Li 15%", "motion": "bends C₄H₄O₆ groups"}, {"frequency_cm-1": 202, "symmetry": "A″ (∥ b)", "relative_intensity": 0, "raman_active": true, "kinetic_energy": "O 85%", "motion": "bends C₄H₄O₆ groups"}, {"frequency_cm-1": 207, "symmetry": "A′ (⊥ b)", "relative_intensity": 1, "raman_active": true, "kinetic_energy": "O 75%", "motion": "bends C₄H₄O₆ groups"}, {"frequency_cm-1": 232, "symmetry": "A′ (⊥ b)", "relative_intensity": 0, "raman_active": true, "kinetic_energy": "O 85%", "motion": "bends C₄H₄O₆ groups"}, {"frequency_cm-1": 233, "symmetry": "A″ (∥ b)", "relative_intensity": 0, "raman_active": true, "kinetic_energy": "O 80%", "motion": "bends C₄H₄O₆ groups"}, {"frequency_cm-1": 234, "symmetry": "A″ (∥ b)", "relative_intensity": 0, "raman_active": true, "kinetic_energy": "O 70%, Li 16%", "motion": "bends C₄H₄O₆ groups"}, {"frequency_cm-1": 235, "symmetry": "A′ (⊥ b)", "relative_intensity": 2, "raman_active": true, "kinetic_energy": "O 79%", "motion": "bends C₄H₄O₆ groups"}, {"frequency_cm-1": 250, "symmetry": "A″ (∥ b)", "relative_intensity": 0, "raman_active": true, "kinetic_energy": "O 84%"}, {"frequency_cm-1": 263, "symmetry": "A′ (⊥ b)", "relative_intensity": 0, "raman_active": true, "kinetic_energy": "O 83%", "motion": "bends C₄H₄O₆ groups"}, {"frequency_cm-1": 302, "symmetry": "A′ (⊥ b)", "relative_intensity": 0, "raman_active": true, "kinetic_energy": "O 69%, Li 23%", "motion": "bends C₄H₄O₆ groups"}, {"frequency_cm-1": 305, "symmetry": "A″ (∥ b)", "relative_intensity": 0, "raman_active": true, "kinetic_energy": "O 72%", "motion": "bends C₄H₄O₆ groups"}, {"frequency_cm-1": 341, "symmetry": "A″ (∥ b)", "relative_intensity": 0, "raman_active": true, "kinetic_energy": "Li 54%, O 37%"}, {"frequency_cm-1": 346, "symmetry": "A′ (⊥ b)", "relative_intensity": 0, "raman_active": true, "kinetic_energy": "O 48%, Li 41%"}, {"frequency_cm-1": 357, "symmetry": "A″ (∥ b)", "relative_intensity": 0, "raman_active": true, "kinetic_energy": "O 46%, Li 40%", "motion": "bends C₄H₄O₆ groups"}, {"frequency_cm-1": 358, "symmetry": "A′ (⊥ b)", "relative_intensity": 3, "raman_active": true, "kinetic_energy": "Li 54%, O 34%"}, {"frequency_cm-1": 389, "symmetry": "A′ (⊥ b)", "relative_intensity": 5, "raman_active": true, "kinetic_energy": "Li 61%, O 30%"}, {"frequency_cm-1": 405, "symmetry": "A′ (⊥ b)", "relative_intensity": 0, "raman_active": true, "kinetic_energy": "Li 49%, O 31%, C 15%"}, {"frequency_cm-1": 405, "symmetry": "A″ (∥ b)", "relative_intensity": 0, "raman_active": true, "kinetic_energy": "Li 57%, O 32%"}, {"frequency_cm-1": 419, "symmetry": "A′ (⊥ b)", "relative_intensity": 2, "raman_active": true, "kinetic_energy": "Li 61%, O 26%"}, {"frequency_cm-1": 419, "symmetry": "A″ (∥ b)", "relative_intensity": 3, "raman_active": true, "kinetic_energy": "Li 63%, O 27%"}, {"frequency_cm-1": 433, "symmetry": "A″ (∥ b)", "relative_intensity": 1, "raman_active": true, "kinetic_energy": "Li 55%, O 34%"}, {"frequency_cm-1": 472, "symmetry": "A″ (∥ b)", "relative_intensity": 3, "raman_active": true, "kinetic_energy": "Li 53%, O 32%"}, {"frequency_cm-1": 473, "symmetry": "A′ (⊥ b)", "relative_intensity": 5, "raman_active": true, "kinetic_energy": "O 48%, C 25%, Li 24%", "motion": "bends C₄H₄O₆ groups"}, {"frequency_cm-1": 490, "symmetry": "A′ (⊥ b)", "relative_intensity": 3, "raman_active": true, "kinetic_energy": "Li 48%, O 44%"}, {"frequency_cm-1": 495, "symmetry": "A″ (∥ b)", "relative_intensity": 0, "raman_active": true, "kinetic_energy": "O 53%, Li 24%, C 20%", "motion": "bends C₄H₄O₆ groups"}, {"frequency_cm-1": 509, "symmetry": "A′ (⊥ b)", "relative_intensity": 0, "raman_active": true, "kinetic_energy": "Li 58%, O 30%"}, {"frequency_cm-1": 524, "symmetry": "A″ (∥ b)", "relative_intensity": 4, "raman_active": true, "kinetic_energy": "Li 54%, O 32%"}, {"frequency_cm-1": 544, "symmetry": "A′ (⊥ b)", "relative_intensity": 4, "raman_active": true, "kinetic_energy": "Li 67%, O 22%"}, {"frequency_cm-1": 545, "symmetry": "A″ (∥ b)", "relative_intensity": 5, "raman_active": true, "kinetic_energy": "Li 63%, O 22%"}, {"frequency_cm-1": 575, "symmetry": "A′ (⊥ b)", "relative_intensity": 7, "raman_active": true, "kinetic_energy": "O 70%", "motion": "bends C₄H₄O₆ groups"}, {"frequency_cm-1": 578, "symmetry": "A″ (∥ b)", "relative_intensity": 0, "raman_active": true, "kinetic_energy": "O 69%, C 16%", "motion": "bends C₄H₄O₆ groups"}, {"frequency_cm-1": 592, "symmetry": "A′ (⊥ b)", "relative_intensity": 1, "raman_active": true, "kinetic_energy": "O 60%, C 29%", "motion": "bends C₄H₄O₆ groups"}, {"frequency_cm-1": 598, "symmetry": "A″ (∥ b)", "relative_intensity": 4, "raman_active": true, "kinetic_energy": "O 54%, C 24%, Li 16%", "motion": "bends C₄H₄O₆ groups"}, {"frequency_cm-1": 654, "symmetry": "A″ (∥ b)", "relative_intensity": 0, "raman_active": true, "kinetic_energy": "C 62%, O 28%", "motion": "bends C₄H₄O₆ groups"}, {"frequency_cm-1": 659, "symmetry": "A′ (⊥ b)", "relative_intensity": 1, "raman_active": true, "kinetic_energy": "C 62%, O 28%", "motion": "bends C₄H₄O₆ groups"}, {"frequency_cm-1": 704, "symmetry": "A′ (⊥ b)", "relative_intensity": 0, "raman_active": true, "kinetic_energy": "O 44%, C 40%", "motion": "bends C₄H₄O₆ groups"}, {"frequency_cm-1": 706, "symmetry": "A″ (∥ b)", "relative_intensity": 0, "raman_active": true, "kinetic_energy": "O 45%, C 41%", "motion": "bends C₄H₄O₆ groups"}, {"frequency_cm-1": 774, "symmetry": "A″ (∥ b)", "relative_intensity": 0, "raman_active": true, "kinetic_energy": "O 46%, C 43%", "motion": "bends C₄H₄O₆ groups"}, {"frequency_cm-1": 779, "symmetry": "A′ (⊥ b)", "relative_intensity": 2, "raman_active": true, "kinetic_energy": "O 43%, C 42%", "motion": "bends C₄H₄O₆ groups"}, {"frequency_cm-1": 799, "symmetry": "A′ (⊥ b)", "relative_intensity": 8, "raman_active": true, "kinetic_energy": "H 79%", "motion": "bends C₄H₄O₆ groups"}, {"frequency_cm-1": 812, "symmetry": "A″ (∥ b)", "relative_intensity": 2, "raman_active": true, "kinetic_energy": "H 84%", "motion": "bends C₄H₄O₆ groups"}, {"frequency_cm-1": 840, "symmetry": "A′ (⊥ b)", "relative_intensity": 1, "raman_active": true, "kinetic_energy": "H 89%", "motion": "bends C₄H₄O₆ groups"}, {"frequency_cm-1": 850, "symmetry": "A″ (∥ b)", "relative_intensity": 1, "raman_active": true, "kinetic_energy": "H 87%", "motion": "bends C₄H₄O₆ groups"}, {"frequency_cm-1": 863, "symmetry": "A′ (⊥ b)", "relative_intensity": 0, "raman_active": true, "kinetic_energy": "C 56%, O 35%", "motion": "bends C₄H₄O₆ groups"}, {"frequency_cm-1": 871, "symmetry": "A″ (∥ b)", "relative_intensity": 0, "raman_active": true, "kinetic_energy": "C 56%, O 34%", "motion": "bends C₄H₄O₆ groups"}, {"frequency_cm-1": 896, "symmetry": "A′ (⊥ b)", "relative_intensity": 0, "raman_active": true, "kinetic_energy": "C 55%, O 28%, H 17%"}, {"frequency_cm-1": 897, "symmetry": "A″ (∥ b)", "relative_intensity": 0, "raman_active": true, "kinetic_energy": "C 54%, O 29%, H 16%"}, {"frequency_cm-1": 976, "symmetry": "A′ (⊥ b)", "relative_intensity": 0, "raman_active": true, "kinetic_energy": "C 53%, O 36%", "motion": "stretches C–C"}, {"frequency_cm-1": 978, "symmetry": "A″ (∥ b)", "relative_intensity": 0, "raman_active": true, "kinetic_energy": "C 53%, O 35%", "motion": "stretches C–C"}, {"frequency_cm-1": 1015, "symmetry": "A′ (⊥ b)", "relative_intensity": 0, "raman_active": true, "kinetic_energy": "C 60%, O 20%, H 20%", "motion": "stretches C–C antisymmetrically"}, {"frequency_cm-1": 1016, "symmetry": "A″ (∥ b)", "relative_intensity": 0, "raman_active": true, "kinetic_energy": "C 61%, H 19%, O 19%", "motion": "stretches C–C antisymmetrically"}, {"frequency_cm-1": 1101, "symmetry": "A′ (⊥ b)", "relative_intensity": 2, "raman_active": true, "kinetic_energy": "C 66%, O 27%", "motion": "stretches C–O"}, {"frequency_cm-1": 1102, "symmetry": "A″ (∥ b)", "relative_intensity": 4, "raman_active": true, "kinetic_energy": "C 65%, O 28%", "motion": "stretches C–O"}, {"frequency_cm-1": 1109, "symmetry": "A′ (⊥ b)", "relative_intensity": 11, "raman_active": true, "kinetic_energy": "C 57%, O 35%", "motion": "stretches C–O"}, {"frequency_cm-1": 1112, "symmetry": "A″ (∥ b)", "relative_intensity": 0, "raman_active": true, "kinetic_energy": "C 55%, O 35%", "motion": "stretches C–O"}, {"frequency_cm-1": 1226, "symmetry": "A′ (⊥ b)", "relative_intensity": 0, "raman_active": true, "kinetic_energy": "H 70%, C 26%", "motion": "bends C₄H₄O₆ groups"}, {"frequency_cm-1": 1226, "symmetry": "A″ (∥ b)", "relative_intensity": 1, "raman_active": true, "kinetic_energy": "H 70%, C 27%", "motion": "bends C₄H₄O₆ groups"}, {"frequency_cm-1": 1280, "symmetry": "A″ (∥ b)", "relative_intensity": 0, "raman_active": true, "kinetic_energy": "H 76%, C 19%", "motion": "bends C₄H₄O₆ groups"}, {"frequency_cm-1": 1280, "symmetry": "A′ (⊥ b)", "relative_intensity": 0, "raman_active": true, "kinetic_energy": "H 76%, C 19%", "motion": "bends C₄H₄O₆ groups"}, {"frequency_cm-1": 1315, "symmetry": "A′ (⊥ b)", "relative_intensity": 8, "raman_active": true, "kinetic_energy": "H 76%", "motion": "bends C₄H₄O₆ groups"}, {"frequency_cm-1": 1318, "symmetry": "A″ (∥ b)", "relative_intensity": 0, "raman_active": true, "kinetic_energy": "H 76%", "motion": "bends C₄H₄O₆ groups"}, {"frequency_cm-1": 1339, "symmetry": "A″ (∥ b)", "relative_intensity": 2, "raman_active": true, "kinetic_energy": "H 81%, C 15%", "motion": "bends C₄H₄O₆ groups"}, {"frequency_cm-1": 1342, "symmetry": "A′ (⊥ b)", "relative_intensity": 0, "raman_active": true, "kinetic_energy": "H 81%, C 15%", "motion": "bends C₄H₄O₆ groups"}, {"frequency_cm-1": 1414, "symmetry": "A′ (⊥ b)", "relative_intensity": 13, "raman_active": true, "kinetic_energy": "C 57%, O 31%", "motion": "stretches C–O symmetrically"}, {"frequency_cm-1": 1430, "symmetry": "A″ (∥ b)", "relative_intensity": 2, "raman_active": true, "kinetic_energy": "C 57%, O 31%", "motion": "stretches C–O symmetrically"}, {"frequency_cm-1": 1446, "symmetry": "A″ (∥ b)", "relative_intensity": 4, "raman_active": true, "kinetic_energy": "C 53%, O 28%, H 18%", "motion": "stretches C–O symmetrically"}, {"frequency_cm-1": 1449, "symmetry": "A′ (⊥ b)", "relative_intensity": 8, "raman_active": true, "kinetic_energy": "C 54%, O 29%, H 17%", "motion": "stretches C–O symmetrically"}, {"frequency_cm-1": 1502, "symmetry": "A′ (⊥ b)", "relative_intensity": 0, "raman_active": true, "kinetic_energy": "H 73%, C 18%", "motion": "bends C₄H₄O₆ groups"}, {"frequency_cm-1": 1502, "symmetry": "A″ (∥ b)", "relative_intensity": 0, "raman_active": true, "kinetic_energy": "H 72%, C 19%", "motion": "bends C₄H₄O₆ groups"}, {"frequency_cm-1": 1520, "symmetry": "A′ (⊥ b)", "relative_intensity": 0, "raman_active": true, "kinetic_energy": "H 71%, C 20%", "motion": "bends C₄H₄O₆ groups"}, {"frequency_cm-1": 1521, "symmetry": "A″ (∥ b)", "relative_intensity": 0, "raman_active": true, "kinetic_energy": "H 71%, C 20%", "motion": "bends C₄H₄O₆ groups"}, {"frequency_cm-1": 1591, "symmetry": "A′ (⊥ b)", "relative_intensity": 18, "raman_active": true, "kinetic_energy": "C 69%, O 26%", "motion": "stretches C–O antisymmetrically"}, {"frequency_cm-1": 1601, "symmetry": "A″ (∥ b)", "relative_intensity": 0, "raman_active": true, "kinetic_energy": "C 69%, O 26%", "motion": "stretches C–O antisymmetrically"}, {"frequency_cm-1": 1612, "symmetry": "A″ (∥ b)", "relative_intensity": 39, "raman_active": true, "kinetic_energy": "C 70%, O 26%", "motion": "stretches C–O antisymmetrically"}, {"frequency_cm-1": 1612, "symmetry": "A′ (⊥ b)", "relative_intensity": 16, "raman_active": true, "kinetic_energy": "C 70%, O 25%", "motion": "stretches C–O antisymmetrically"}, {"frequency_cm-1": 2996, "symmetry": "A′ (⊥ b)", "relative_intensity": 0, "raman_active": true, "kinetic_energy": "H 92%", "motion": "stretches C–H"}, {"frequency_cm-1": 2996, "symmetry": "A″ (∥ b)", "relative_intensity": 2, "raman_active": true, "kinetic_energy": "H 92%", "motion": "stretches C–H"}, {"frequency_cm-1": 3016, "symmetry": "A″ (∥ b)", "relative_intensity": 7, "raman_active": true, "kinetic_energy": "H 93%", "motion": "stretches C–H"}, {"frequency_cm-1": 3016, "symmetry": "A′ (⊥ b)", "relative_intensity": 16, "raman_active": true, "kinetic_energy": "H 93%", "motion": "stretches C–H"}, {"frequency_cm-1": 3046, "symmetry": "A′ (⊥ b)", "relative_intensity": 43, "raman_active": true, "kinetic_energy": "H 93%", "motion": "stretches O–H"}, {"frequency_cm-1": 3046, "symmetry": "A″ (∥ b)", "relative_intensity": 41, "raman_active": true, "kinetic_energy": "H 93%", "motion": "stretches O–H"}, {"frequency_cm-1": 3101, "symmetry": "A″ (∥ b)", "relative_intensity": 7, "raman_active": true, "kinetic_energy": "H 93%", "motion": "stretches O–H"}, {"frequency_cm-1": 3101, "symmetry": "A′ (⊥ b)", "relative_intensity": 100, "raman_active": true, "kinetic_energy": "H 93%", "motion": "stretches O–H"}]}, "structure": {"cell": {"a": 9.644, "b": 5.346, "c": 11.136, "beta": 93.75}, "sites": [["Li", "4a", 0, 0.0352, 0], ["Li", "4a", 0.2178, 0.4008, 0.1416], ["H", "4a", 0.1855, 0.084, 0.7068], ["H", "4a", 0.2454, 0.278, 0.4254], ["H", "4a", 0.3162, 0.1074, 0.9201], ["H", "4a", 0.4119, 0.1742, 0.724], ["C", "4a", 0.0331, 0.4762, 0.4408], ["C", "4a", 0.379, 0.0145, 0.2484], ["C", "4a", 0.3874, 0.0341, 0.3875], ["C", "4a", 0.4773, 0.2034, 0.1978], ["O", "4a", 0.0771, 0.2564, 0.4284], ["O", "4a", 0.1003, 0.3506, 0.9946], ["O", "4a", 0.1056, 0.341, 0.7152], ["O", "4a", 0.2436, 0.0694, 0.2016], ["O", "4a", 0.3484, 0.2757, 0.4234], ["O", "4a", 0.4257, 0.392, 0.1439]], "relaxed_in": "r²SCAN+rVV10", "starting_structure": "a measured one from the Crystallography Open Database"}, "ground_state": {"method": "r²SCAN+rVV10", "program": "dft", "energy_above_hull_meV_per_atom": 128, "magnetic_order": "none"}, "notes_on_the_results": {"notes": ["The Born charges, as means over directions and each element's atoms, are 1.09 for Li, 0.38 for H, 0.99 for C and −1.28 for O. A line's dipole needn't follow from the mean Born charges, since their principal values run from 0.84 to 1.42 for Li, from −0.06 to 1.75 for H, from −0.32 to 2.60 for C and from −2.28 to −0.64 for O.", "A proton lies in a short hydrogen bond, which harmonic vibrations describe poorly."]}, "run_times": {"this_property": ["r²SCAN+rVV10 finite-difference Γ-point phonons with their ground state (32 atoms, 30 k-points): 4.4 min on 16 vCPUs (AMD EPYC).", "r²SCAN DFPT permittivity and Born charges with their ground state (32 atoms, 30 k-points, further k-points of its own for the field's response): 12 s on 16 vCPUs (AMD EPYC).", "Together these used 73 vCPU-minutes."]}}